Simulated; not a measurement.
{"material": "amorphous Hf₀.₈Y₀.₂O₁.₉ on Si₃Ge", "family": "amorphous insulators on silicon, germanium and other cubic channels", "design": {"channel": "Si3Ge", "host": "Hf", "guest": "Y", "share": 0.2, "nitrogen": 0}, "what": "one cell of amorphous Hf₀.₈Y₀.₂O₁.₉", "formula": "Hf24Y6O57", "method": "Quenched from the melt with the learned potential PET-MAD, which also gave the vibrations, and relaxed with its cell in r²SCAN (our DFT code). The gap with vibrations is from one snapshot, so its difference from the gap at rest is noisy. A gap is at Γ. It passes over one filled level for every 20 anions, and up to as many empty ones that are spread over fewer than ten atoms. The optical permittivity is from r²SCAN in VASP.", "check_against_measurements": {"summary": "This method failed its check, against internal photoemission from one group on 12 channels and photoemission from seven groups on silicon. Between channels, a change in the insulator's conduction edge over the channel's valence edge was 0.68 eV off (root mean square), where 0.5 was allowed and predicting no change gives 0.70. A change of insulator was 0.69 eV off for electrons, against 0.64, and 0.87 for holes, against 0.92. Without silica, both were about twice as far off as predicting no change. Against internal photoemission, the conduction edges of insulators other than silica lay 0.5 eV too low on silicon, on average, and 0.5 eV too high on germanium. Barriers for holes were 0.7 eV too high on average, and Al₂O₃'s and HfO₂'s on silicon 0.9 to 2.3 eV too high. Nine of the alloy channels weren't compared, SiGe among them. The channel's gap, which the barrier for electrons subtracts, is unchecked, as are the density, the permittivity and the bonds.", "properties": {}}, "caveats": ["By our own rule, a cell is partly crystallised if its cations' strongest Bragg peak is over half a perfect crystal's. Glassy ones have 0.15 to 0.4 of it, and some lie between.", "The hybrid's gaps of these glasses can miss those of real films by about 2 eV either way. Silica's is 9.9 eV against a measured 8.9 (Afanas'ev and Stesmans, 2000)."], "quench_ps": 13.8, "partly_crystallised": true, "density_g_cm3": 7.995, "optical_permittivity_zz": 3.971, "gap_ev": {"r2scan": 4.465, "hse06": 5.541, "dielectric_dependent_pbe0": 6.314, "dielectric_dependent_pbe0_with_vibrations": 6.134}, "cations": {"Hf": {"anions_around": 6.5, "median_bond_angstrom": 2.121}, "Y": {"anions_around": 7.0, "median_bond_angstrom": 2.359}}, "largest_force_left_ev_angstrom": 0.023, "structure_from_learned_potential": {"lattice_angstrom": [[10.636, 0.0, 0.0], [0.0, 10.636, 0.0], [0.0, 0.0, 10.636]], "sites_fractional": [["Hf", 0.5093, 0.167, 0.7925], ["O", 0.4412, 0.6557, 0.3405], ["O", 0.3438, 0.0669, 0.0848], ["Hf", 0.5556, 0.8284, 0.3255], ["O", 0.5084, 0.2279, 0.0131], ["O", 0.4073, 0.5951, 0.755], ["O", 0.2221, 0.7069, 0.9199], ["O", 0.6083, 0.9058, 0.1616], ["Hf", 0.2728, 0.0506, 0.2659], ["O", 0.8951, 0.4808, 0.1207], ["O", 0.9991, 0.7159, 0.3829], ["Y", 0.2533, 0.7383, 0.3962], ["Hf", 0.984, 0.8778, 0.2674], ["O", 0.644, 0.4474, 0.0963], ["Y", 0.5404, 0.1778, 0.4498], ["O", 0.899, 0.2464, 0.0282], ["O", 0.6292, 0.742, 0.4846], ["Hf", 0.9931, 0.4129, 0.9543], ["Hf", 0.7539, 0.0399, 0.2575], ["O", 0.8981, 0.5098, 0.3673], ["Hf", 0.2782, 0.3321, 0.3674], ["Hf", 0.2577, 0.7111, 0.7196], ["O", 0.8938, 0.9814, 0.1234], ["O", 0.1284, 0.264, 0.9491], ["O", 0.1279, 0.9614, 0.1692], ["Hf", 0.7895, 0.6715, 0.4105], ["O", 0.1542, 0.4791, 0.3584], ["O", 0.1208, 0.4865, 0.0772], ["O", 0.8522, 0.8508, 0.8207], ["Hf", 0.5135, 0.5354, 0.8944], ["O", 0.8627, 0.7, 0.5957], ["O", 0.1109, 0.8368, 0.7343], ["Hf", 0.728, 0.3771, 0.721], ["O", 0.3326, 0.2105, 0.8432], ["O", 0.5325, 0.0008, 0.8735], ["Y", 0.8899, 0.052, 0.7816], ["O", 0.6511, 0.5574, 0.7099], ["Hf", 0.0121, 0.8164, 0.5748], ["O", 0.1148, 0.9116, 0.435], ["O", 0.7238, 0.1905, 0.8155], ["O", 0.0731, 0.4279, 0.7747], ["Hf", 0.525, 0.0341, 0.0511], ["Hf", 0.7926, 0.3578, 0.4315], ["O", 0.8002, 0.8501, 0.3322], ["O", 0.9357, 0.7239, 0.138], ["Hf", 0.7991, 0.6773, 0.7819], ["O", 0.9658, 0.282, 0.4595], ["O", 0.3741, 0.8979, 0.3204], ["Hf", 0.2782, 0.5941, 0.0609], ["O", 0.6736, 0.6632, 0.234], ["O", 0.6125, 0.9997, 0.3871], ["O", 0.8572, 0.4438, 0.6093], ["O", 0.5651, 0.3636, 0.8334], ["O", 0.9217, 0.9801, 0.5897], ["O", 0.188, 0.6871, 0.2033], ["O", 0.3554, 0.4158, 0.1904], ["O", 0.0374, 0.0191, 0.9188], ["Y", 0.0514, 0.4661, 0.5496], ["Hf", 0.7028, 0.2871, 0.0019], ["O", 0.4644, 0.6166, 0.0741], ["O", 0.3437, 0.4448, 0.9474], ["Hf", 0.1827, 0.2766, 0.7468], ["Hf", 0.5206, 0.5092, 0.2503], ["O", 0.9334, 0.0598, 0.3367], ["O", 0.661, 0.5046, 0.4068], ["Hf", 0.0332, 0.1124, 0.4909], ["Hf", 0.7723, 0.6147, 0.0817], ["O", 0.8073, 0.4185, 0.8897], ["O", 0.4029, 0.1887, 0.2989], ["Hf", 0.0319, 0.5657, 0.2344], ["O", 0.7203, 0.2225, 0.3249], ["O", 0.3647, 0.7546, 0.5747], ["O", 0.2019, 0.1511, 0.418], ["O", 0.9322, 0.624, 0.8993], ["O", 0.6705, 0.6602, 0.9275], ["Y", 0.5067, 0.5911, 0.5523], ["O", 0.6923, 0.1231, 0.0967], ["O", 0.1774, 0.2172, 0.1799], ["O", 0.1429, 0.6516, 0.5829], ["Hf", 0.3137, 0.2732, 0.0407], ["Y", 0.0323, 0.8123, 0.9448], ["Hf", 0.0342, 0.1173, 0.0746], ["O", 0.4406, 0.4123, 0.4223], ["O", 0.2238, 0.3481, 0.5738], ["O", 0.4615, 0.1319, 0.6254], ["O", 0.6736, 0.2864, 0.5668], ["O", 0.0521, 0.1612, 0.6843]]}, "structure_after_r2scan": {"lattice_angstrom": [[10.776, -0.003, 0.068], [-0.003, 10.624, -0.191], [0.068, -0.191, 10.397]], "sites_fractional": [["Hf", 0.5109, 0.1674, 0.784], ["O", 0.4432, 0.6585, 0.346], ["O", 0.351, 0.0603, 0.0789], ["Hf", 0.5577, 0.8289, 0.3213], ["O", 0.5157, 0.2222, 0.0106], ["O", 0.4012, 0.6, 0.7583], ["O", 0.2104, 0.7081, 0.9264], ["O", 0.608, 0.8983, 0.1519], ["Hf", 0.2786, 0.0466, 0.2617], ["O", 0.8953, 0.4701, 0.1261], ["O", 0.9947, 0.7168, 0.3893], ["Y", 0.2584, 0.7455, 0.4031], ["Hf", 0.9888, 0.8711, 0.2676], ["O", 0.6407, 0.4455, 0.0962], ["Y", 0.5455, 0.1851, 0.4408], ["O", 0.9013, 0.2323, 0.0205], ["O", 0.6288, 0.7495, 0.486], ["Hf", 0.9943, 0.3994, 0.9587], ["Hf", 0.7604, 0.0338, 0.2489], ["O", 0.8994, 0.5112, 0.376], ["Hf", 0.2801, 0.3316, 0.3707], ["Hf", 0.2516, 0.7155, 0.7257], ["O", 0.9022, 0.9622, 0.1119], ["O", 0.1313, 0.2607, 0.9517], ["O", 0.1318, 0.957, 0.1665], ["Hf", 0.7867, 0.6746, 0.4098], ["O", 0.151, 0.4703, 0.3587], ["O", 0.1177, 0.4849, 0.0768], ["O", 0.8429, 0.8706, 0.8262], ["Hf", 0.5066, 0.5349, 0.8936], ["O", 0.8566, 0.7065, 0.6004], ["O", 0.1024, 0.8367, 0.7412], ["Hf", 0.7253, 0.3844, 0.7247], ["O", 0.3358, 0.2033, 0.8427], ["O", 0.5351, 0.9973, 0.857], ["Y", 0.8948, 0.0653, 0.7892], ["O", 0.6464, 0.5617, 0.7111], ["Hf", 0.0076, 0.8178, 0.5784], ["O", 0.1131, 0.9129, 0.4371], ["O", 0.721, 0.1962, 0.8166], ["O", 0.0747, 0.4291, 0.7816], ["Hf", 0.53, 0.026, 0.0401], ["Hf", 0.7963, 0.3586, 0.4306], ["O", 0.8058, 0.8531, 0.3321], ["O", 0.9382, 0.7132, 0.1431], ["Hf", 0.7797, 0.7006, 0.7858], ["O", 0.9657, 0.2806, 0.4593], ["O", 0.3778, 0.8984, 0.321], ["Hf", 0.2704, 0.5939, 0.0598], ["O", 0.6768, 0.6638, 0.2315], ["O", 0.6175, 0.0036, 0.379], ["O", 0.858, 0.445, 0.6154], ["O", 0.5543, 0.3649, 0.8201], ["O", 0.923, 0.9857, 0.591], ["O", 0.1857, 0.6847, 0.2133], ["O", 0.3571, 0.4114, 0.1903], ["O", 0.046, 0.0219, 0.9172], ["Y", 0.0505, 0.4654, 0.5561], ["Hf", 0.7064, 0.2792, 0.0073], ["O", 0.4546, 0.6147, 0.0781], ["O", 0.338, 0.4399, 0.9434], ["Hf", 0.1916, 0.2806, 0.7498], ["Hf", 0.5193, 0.509, 0.2495], ["O", 0.9404, 0.0626, 0.3233], ["O", 0.663, 0.5057, 0.4064], ["Hf", 0.0353, 0.1122, 0.4891], ["Hf", 0.7762, 0.6033, 0.0732], ["O", 0.8059, 0.4171, 0.9002], ["O", 0.4042, 0.1884, 0.2948], ["Hf", 0.0308, 0.5617, 0.2412], ["O", 0.7289, 0.2229, 0.3126], ["O", 0.3631, 0.7641, 0.5853], ["O", 0.203, 0.1501, 0.4169], ["O", 0.9055, 0.6396, 0.9011], ["O", 0.6587, 0.6617, 0.9349], ["Y", 0.5057, 0.5974, 0.5545], ["O", 0.6989, 0.1077, 0.0838], ["O", 0.1839, 0.2129, 0.1796], ["O", 0.1436, 0.6536, 0.5816], ["Hf", 0.3201, 0.2685, 0.0417], ["Y", 0.0187, 0.8202, 0.9517], ["Hf", 0.0393, 0.1134, 0.0808], ["O", 0.4432, 0.415, 0.4233], ["O", 0.2276, 0.3536, 0.5757], ["O", 0.4577, 0.1392, 0.6132], ["O", 0.6801, 0.2846, 0.5659], ["O", 0.0604, 0.1674, 0.6845]]}, "run_times": ["r²SCAN and HSE06 on the channel's crystal in our DFT code (8 atoms): 120 s on 16 vCPUs (Intel Xeon).", "melt, quench and vibrations of the glass with PET-MAD, 6 runs (87 atoms): 1,227 to 1,283 s each on 4 vCPUs (AMD EPYC).", "r²SCAN relaxation of the glass in our DFT code, 6 runs (87 atoms): 89 to 566 s each on 16 vCPUs (AMD EPYC, Intel Xeon).", "levels of the glass in our DFT code, once with HSE06 and twice with dielectric-dependent PBE0, 6 runs (87 atoms): 328 to 394 s each on 16 vCPUs (AMD EPYC).", "melt and quench of the insulator on the channel with PET-MAD, 10 runs (220 atoms): 498 to 1,684 s each on 16 vCPUs (AMD EPYC, Intel Xeon).", "r²SCAN relaxation of the stack in our DFT code, 10 runs (220 atoms): 147 to 300 s each on 16 vCPUs (AMD EPYC, Intel Xeon)."]}